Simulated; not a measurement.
{"formula": "Cu2In2TeS3", "space_group": "C2", "property": "lattice thermal conductivity", "of": {"temperature_K": 600}, "method": {"name": "the phonons' Boltzmann equation with three-phonon, four-phonon and isotope scattering, and wave-like tunnelling between branches, on forces from r²SCAN", "program": "The DFT code, phono3py 4.13 and FourPhonon 1.3, with our own scripts for the force constants", "known_error": "In our tests near 300 K, some in PBEsol, crystals that were too anharmonic for this method or had imaginary modes came out at 0.3 to 4 times the measured value."}, "notes": ["Te and S are ordered here on sites with like surroundings, over which a real sample may mix them at random. The conductivity is the ordered model's. Scattering by disorder is left out, so the disordered alloy's may be several times lower, above all where it mixes unlike masses.", "Wavevectors q are in the reciprocal axes of the conventional cell.", "The values leave out spin–orbit coupling.", "The remaining notes are on the crystal's structure and ground state.", "r²SCAN puts Cu's and Ag's filled d levels too high, so such a compound's gap is typically 0.6 to 1.1 eV too narrow, and can close."], "caution": "Some of these results are doubtful; see the notes after them.", "values": {"conductivity_W_per_m_K": null}, "structure": {"cell": {"a": 12.778, "b": 5.715, "c": 5.678, "beta": 116.22}, "sites": [["Cu", "4c", 0.1382, 0, 0.415], ["In", "4c", 0.1297, 0.4597, 0.8648], ["Te", "2a", 0, 0.7695, 0], ["S", "2b", 0, 0.1974, 0.5], ["S", "4c", 0.2498, 0.7282, 0.7255]], "relaxed_in": "r²SCAN", "starting_structure": "a calculated one from the Open Quantum Materials Database"}, "ground_state": {"method": "r²SCAN", "program": "dft", "energy_above_hull_meV_per_atom": 29, "magnetic_order": "none"}, "notes_on_the_results": {"notes": ["The conductivity isn't settled, since in displacements as large as thermal motion's at 600 K the cubic forces are 32.0% of the harmonic ones, and we trust force constants of the lattice at rest only up to 30%. Its phonons' widths are on average 7.3% of their frequencies. The fitted force constants give no imaginary phonon.", "The solution itself came to 2.71 W/(m K), as a mean over directions. That and the figures below may be far off, and count as no values. In our tests, crystals that were too anharmonic mostly came out at 0.4 to 0.9 times their measured conductivities, but CuI at 4 times. The force constants were fitted to the forces in 178 randomly displaced supercells, with Born charges found by perturbation theory with r²SCAN.", "By direction, the solution came to 2.73 W/(m K) along a, 2.58 along b and 2.85 along c.", "The heat capacity is 1.75 MJ/(m³ K). In displacements as large as classical thermal motion's, the cubic forces are 32% of the harmonic ones. The strongest bonds set that figure, which says little of a loosely held atom. Over all the modes, most of which carry little heat, the phonons' widths are on average 7.3% of their frequencies, and would be 3.1% without four-phonon scattering. Four-phonon collisions make 28% of the scattering of those that carry the heat.", "Half of the heat is carried by phonons below 32 cm⁻¹, and nine tenths below 58, in a spectrum that reaches 319 and whose widest gap runs from 183 to 239. Half is carried by free paths of over 57 nm, in modes that hold 0.46% of the heat capacity. Half is carried by phonons that are faster than 2.3 km/s, and half by those that live longer than 25 ps. These medians follow whichever modes still carry the heat, so more scattering can raise them.", "By frequency, 21% of the heat is carried below 20 cm⁻¹, and from there, in steps of 10 cm⁻¹, the shares are 25, 24, 15, 5, 2, 2 and 2%, with 5% above 90. By branch, counted from the lowest at each wavevector, the first 6 carry 36, 32, 23, 1, 1 and 1%, and the other 18 together 7%.", "These are the 8 modes with the largest shares of the heat on this mesh of 1,210 wavevectors, each with its number of equivalent wavevectors, its frequency, speed and lifetime, and their joint share: branch 3 at q = (0, 1/11, 0), ×2, 22 cm⁻¹, 4.0 km/s, 77 ps, 3.2%; branch 3 at q = (0, 0, 1/11), ×2, 26 cm⁻¹, 4.2 km/s, 66 ps, 3.1%; branch 3 at q = (1/5, 0, 0), ×2, 24 cm⁻¹, 4.0 km/s, 60 ps, 2.5%; branch 1 at q = (0, 0, 1/11), ×2, 12 cm⁻¹, 2.9 km/s, 99 ps, 2.2%; branch 3 at q = (1/5, 1/11, 0), ×4, 35 cm⁻¹, 4.2 km/s, 28 ps, 2.2%; branch 2 at q = (0, 1/11, 1/11), ×4, 19 cm⁻¹, 2.8 km/s, 61 ps, 2.1%; branch 3 at q = (0, 1/11, 1/11), ×4, 36 cm⁻¹, 4.3 km/s, 25 ps, 2.1%; branch 3 at q = (1/5, 0, −1/11), ×2, 27 cm⁻¹, 4.2 km/s, 43 ps, 2.0%. The modes nearest Γ also stand for the longer waves that the mesh misses, so their shares, and those of the lowest frequencies, depend on the mesh. The four-phonon rates are sampled at random, so the lifetime and share of a mode that is scattered mostly that way can be far off.", "It would be 40% higher without four-phonon scattering, the same with one isotope of each element, and the same by relaxation times, which treat every collision as resisting the flow. Tunnelling between modes gives 5% of it, or 0.15 W/(m K), which is left out of the shares of the heat above. Our own correction for the longest sound waves, which phono3py's mesh samples poorly, gives 15% of the conductivity. In grains of 100 nm, whose walls scatter every phonon, it is 1.60 W/(m K), or 59% as much. Of the heat in those grains, tunnelling aside, half is carried below 38 cm⁻¹ and nine tenths below 83, and the lowest three branches carry 83%. With the bulk crystal's tunnelling, the conductivity within such a grain is 1.59 W/(m K) along a, 1.55 along b and 1.64 along c. Tunnelling isn't calculated again for the mean values without four-phonon scattering, with one isotope of each element and in grains, but is held at 0.15 W/(m K).", "By the fitted force constants, the lowest optical mode at Γ is 65 cm⁻¹, with 45% of its kinetic energy on Cu, 28% on In and 19% on Te; and the lowest mode of the waves that double the cell, at q = (1/2, 1/2, 1/2), is 42 cm⁻¹, with 49% of its kinetic energy on In, 33% on Te and 10% on Cu.", "At 600 K its phonons are strongly damped. Heat then also shifts their frequencies, which is left out, and can change the value by a third or more.", "A separate calculation of its harmonic spectrum, by frozen waves, found no imaginary mode at its own wavevectors."]}, "run_times": {"this_property": ["Drawing of randomly displaced supercells: 2 s on 4 vCPUs (AMD EPYC).", "r²SCAN single point, 182 runs: from 11 s (24 atoms, 32 k-points) to 88 s (40 atoms, 3×3×3 k-mesh) on 16 vCPUs, summing to 71 min.", "r²SCAN DFPT permittivity and Born charges with their ground state (8 atoms, 200 k-points, 9×9×9 k-mesh for the density and further k-points of its own for the field's response): 3.0 min on 16 vCPUs (AMD EPYC).", "phono3py and FourPhonon, phonon Boltzmann transport with three-phonon scattering and randomly sampled four-phonon processes, after a fit of force constants to given forces (8 atoms, 1,210 three-phonon q-points): 5.3 min on 16 vCPUs (AMD EPYC).", "Together these used 21 vCPU-hours."]}}